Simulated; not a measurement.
{"series": "dissociative adsorption, as the face changes (reaction: H₂(g) → H* + H*; crystal: InN; cover of the other sites: none)", "what_changes": "the face", "about": "These values are gathered from the members' own records, and the series may have further members that aren't given here. A pair of members is compared in the methods that have both. The methods disagree on it if two put it in opposite orders, each by more than any stated margin, and it's otherwise too close to tell if one is within that margin. Signs are counted likewise. A percentage is null where the mean size is within the margin. Agreement between methods doesn't show that they're right.", "quantities": [{"quantity": "the barrier from the lowest earlier minimum on the surface to the saddle, in eV", "methods_and_checks": ["Plane-wave PAW DFT on slabs in the DFT code, with no zero-point terms. A learned potential proposed the structures, r²SCAN+rVV10 converged them, and any other method is a single point on those. This sort of step missed our check against measurements. Against 3 measured activation energies of hydrides' and HCl's sticking on Si(001) and Ge(001), with zero-point terms added and the lowest of our mechanisms for each, r²SCAN+rVV10 was off by 0.33 eV on average (98% of their mean size), and too low in each. On the same structures the error was 0.26 eV (77%) in HSE06-D3(BJ), 0.21 eV (62%) in rev-vdW-DF2, 0.19 eV (57%) in RPBE. An apparent activation energy of sticking is only a rough measure of the saddle's energy from the gas. RPBE has no dispersion term, so can put a state that dispersion binds, as it does a large adsorbed molecule, far too high. The methods' agreement is therefore also counted without it."], "members": [{"member": "(000-1)-2×2 with metal adatoms, at an adatom and the nearest rest atom (bare In and bare N)", "r²SCAN+rVV10": 0.24, "HSE06-D3(BJ)": 0.25, "rev-vdW-DF2": 0.27, "RPBE": 0.37}, {"member": "(0001)-2×2 with metal adatoms, at an adatom and the nearest rest atom (bare In and bare In)", "note": "Its own record lists a doubt. One of its states has partly filled levels, and so no true spin state.", "r²SCAN+rVV10": 0.58, "HSE06-D3(BJ)": 0.65, "rev-vdW-DF2": 0.6, "RPBE": 0.71}], "agreement": {"margin": 0.03, "all methods but RPBE": {"on_each_member's_sign": {"agree": 2, "disagree": 0}, "on_each_pair's_order": {"agree": 1, "disagree": 0}}, "all methods": {"on_each_member's_sign": {"agree": 2, "disagree": 0}, "on_each_pair's_order": {"agree": 1, "disagree": 0}}, "HSE06-D3(BJ) against r²SCAN+rVV10": {"on_each_member's_sign": {"agree": 2, "disagree": 0}, "on_each_pair's_order": {"agree": 1, "disagree": 0}, "mean_difference": 0.04, "mean_absolute_difference_as_percent_of_the_mean_size": 9.8, "mean_absolute_difference_in_changes_between_members_as_percent_of_their_mean_size": 17.6}, "rev-vdW-DF2 against r²SCAN+rVV10": {"on_each_member's_sign": {"agree": 2, "disagree": 0}, "on_each_pair's_order": {"agree": 1, "disagree": 0}, "mean_difference": 0.025, "mean_absolute_difference_as_percent_of_the_mean_size": 6.1, "mean_absolute_difference_in_changes_between_members_as_percent_of_their_mean_size": 2.9}, "RPBE against r²SCAN+rVV10": {"on_each_member's_sign": {"agree": 2, "disagree": 0}, "on_each_pair's_order": {"agree": 1, "disagree": 0}, "mean_difference": 0.13, "mean_absolute_difference_as_percent_of_the_mean_size": 31.7, "mean_absolute_difference_in_changes_between_members_as_percent_of_their_mean_size": 0.0}}}, {"quantity": "the largest rise on the whole way from the reactants to the products, any desorption included, in eV", "methods_and_checks": ["Plane-wave PAW DFT on slabs in the DFT code, with no zero-point terms. A learned potential proposed the structures, r²SCAN+rVV10 converged them, and any other method is a single point on those. This sort of step missed our check against measurements. Against 3 measured activation energies of hydrides' and HCl's sticking on Si(001) and Ge(001), with zero-point terms added and the lowest of our mechanisms for each, r²SCAN+rVV10 was off by 0.33 eV on average (98% of their mean size), and too low in each. On the same structures the error was 0.26 eV (77%) in HSE06-D3(BJ), 0.21 eV (62%) in rev-vdW-DF2, 0.19 eV (57%) in RPBE. An apparent activation energy of sticking is only a rough measure of the saddle's energy from the gas. RPBE has no dispersion term, so can put a state that dispersion binds, as it does a large adsorbed molecule, far too high. The methods' agreement is therefore also counted without it."], "members": [{"member": "(000-1)-2×2 with metal adatoms, at an adatom and the nearest rest atom (bare In and bare N)", "r²SCAN+rVV10": 0.24, "HSE06-D3(BJ)": 0.25, "rev-vdW-DF2": 0.27, "RPBE": 0.37}, {"member": "(0001)-2×2 with metal adatoms, at an adatom and the nearest rest atom (bare In and bare In)", "note": "Its own record lists a doubt. One of its states has partly filled levels, and so no true spin state.", "r²SCAN+rVV10": 0.58, "HSE06-D3(BJ)": 0.65, "rev-vdW-DF2": 0.6, "RPBE": 0.78}], "agreement": {"margin": 0.03, "all methods but RPBE": {"on_each_member's_sign": {"agree": 2, "disagree": 0}, "on_each_pair's_order": {"agree": 1, "disagree": 0}}, "all methods": {"on_each_member's_sign": {"agree": 2, "disagree": 0}, "on_each_pair's_order": {"agree": 1, "disagree": 0}}, "HSE06-D3(BJ) against r²SCAN+rVV10": {"on_each_member's_sign": {"agree": 2, "disagree": 0}, "on_each_pair's_order": {"agree": 1, "disagree": 0}, "mean_difference": 0.04, "mean_absolute_difference_as_percent_of_the_mean_size": 9.8, "mean_absolute_difference_in_changes_between_members_as_percent_of_their_mean_size": 17.6}, "rev-vdW-DF2 against r²SCAN+rVV10": {"on_each_member's_sign": {"agree": 2, "disagree": 0}, "on_each_pair's_order": {"agree": 1, "disagree": 0}, "mean_difference": 0.025, "mean_absolute_difference_as_percent_of_the_mean_size": 6.1, "mean_absolute_difference_in_changes_between_members_as_percent_of_their_mean_size": 2.9}, "RPBE against r²SCAN+rVV10": {"on_each_member's_sign": {"agree": 2, "disagree": 0}, "on_each_pair's_order": {"agree": 1, "disagree": 0}, "mean_difference": 0.165, "mean_absolute_difference_as_percent_of_the_mean_size": 40.2, "mean_absolute_difference_in_changes_between_members_as_percent_of_their_mean_size": 20.6}}}, {"quantity": "the saddle's energy from the gas, in eV", "methods_and_checks": ["Plane-wave PAW DFT on slabs in the DFT code, with no zero-point terms. A learned potential proposed the structures, r²SCAN+rVV10 converged them, and any other method is a single point on those. This sort of step missed our check against measurements. Against 3 measured activation energies of hydrides' and HCl's sticking on Si(001) and Ge(001), with zero-point terms added and the lowest of our mechanisms for each, r²SCAN+rVV10 was off by 0.33 eV on average (98% of their mean size), and too low in each. On the same structures the error was 0.26 eV (77%) in HSE06-D3(BJ), 0.21 eV (62%) in rev-vdW-DF2, 0.19 eV (57%) in RPBE. An apparent activation energy of sticking is only a rough measure of the saddle's energy from the gas. RPBE has no dispersion term, so can put a state that dispersion binds, as it does a large adsorbed molecule, far too high. The methods' agreement is therefore also counted without it."], "members": [{"member": "(000-1)-2×2 with metal adatoms, at an adatom and the nearest rest atom (bare In and bare N)", "r²SCAN+rVV10": 0.14, "HSE06-D3(BJ)": 0.11, "rev-vdW-DF2": 0.18, "RPBE": 0.38}, {"member": "(0001)-2×2 with metal adatoms, at an adatom and the nearest rest atom (bare In and bare In)", "note": "Its own record lists a doubt. One of its states has partly filled levels, and so no true spin state.", "r²SCAN+rVV10": 0.45, "HSE06-D3(BJ)": 0.48, "rev-vdW-DF2": 0.53, "RPBE": 0.78}], "agreement": {"margin": 0.03, "all methods but RPBE": {"on_each_member's_sign": {"agree": 2, "disagree": 0}, "on_each_pair's_order": {"agree": 1, "disagree": 0}}, "all methods": {"on_each_member's_sign": {"agree": 2, "disagree": 0}, "on_each_pair's_order": {"agree": 1, "disagree": 0}}, "HSE06-D3(BJ) against r²SCAN+rVV10": {"on_each_member's_sign": {"agree": 2, "disagree": 0}, "on_each_pair's_order": {"agree": 1, "disagree": 0}, "mean_difference": 0.0, "mean_absolute_difference_as_percent_of_the_mean_size": 10.2, "mean_absolute_difference_in_changes_between_members_as_percent_of_their_mean_size": 19.4}, "rev-vdW-DF2 against r²SCAN+rVV10": {"on_each_member's_sign": {"agree": 2, "disagree": 0}, "on_each_pair's_order": {"agree": 1, "disagree": 0}, "mean_difference": 0.06, "mean_absolute_difference_as_percent_of_the_mean_size": 20.3, "mean_absolute_difference_in_changes_between_members_as_percent_of_their_mean_size": 12.9}, "RPBE against r²SCAN+rVV10": {"on_each_member's_sign": {"agree": 2, "disagree": 0}, "on_each_pair's_order": {"agree": 1, "disagree": 0}, "mean_difference": 0.285, "mean_absolute_difference_as_percent_of_the_mean_size": 96.6, "mean_absolute_difference_in_changes_between_members_as_percent_of_their_mean_size": 29.0}}}, {"quantity": "the adsorption energy, in eV", "methods_and_checks": ["Plane-wave PAW DFT on slabs in the DFT code, with no zero-point terms. A learned potential proposed the structures, r²SCAN+rVV10 converged them, and any other method is a single point on those. This sort of step missed our check against measurements. Against 3 measured activation energies of hydrides' and HCl's sticking on Si(001) and Ge(001), with zero-point terms added and the lowest of our mechanisms for each, r²SCAN+rVV10 was off by 0.33 eV on average (98% of their mean size), and too low in each. On the same structures the error was 0.26 eV (77%) in HSE06-D3(BJ), 0.21 eV (62%) in rev-vdW-DF2, 0.19 eV (57%) in RPBE. An apparent activation energy of sticking is only a rough measure of the saddle's energy from the gas. RPBE has no dispersion term, so can put a state that dispersion binds, as it does a large adsorbed molecule, far too high. The methods' agreement is therefore also counted without it."], "members": [{"member": "(000-1)-2×2 with metal adatoms, at an adatom and the nearest rest atom (bare In and bare N)", "r²SCAN+rVV10": -0.1, "HSE06-D3(BJ)": -0.14, "rev-vdW-DF2": -0.09, "RPBE": 0.01}, {"member": "(0001)-2×2 with metal adatoms, at an adatom and the nearest rest atom (bare In and bare In)", "note": "Its own record lists a doubt. One of its states has partly filled levels, and so no true spin state.", "r²SCAN+rVV10": -0.13, "HSE06-D3(BJ)": -0.16, "rev-vdW-DF2": -0.07, "RPBE": 0.08}], "agreement": {"margin": 0.03, "all methods but RPBE": {"on_each_member's_sign": {"agree": 2, "disagree": 0}, "on_each_pair's_order": {"agree": 0, "disagree": 0, "too_close_to_tell": 1}}, "all methods": {"on_each_member's_sign": {"agree": 0, "disagree": 1, "too_close_to_tell": 1}, "on_each_pair's_order": {"agree": 0, "disagree": 0, "too_close_to_tell": 1}}, "HSE06-D3(BJ) against r²SCAN+rVV10": {"on_each_member's_sign": {"agree": 2, "disagree": 0}, "on_each_pair's_order": {"agree": 0, "disagree": 0, "too_close_to_tell": 1}, "mean_difference": -0.035, "mean_absolute_difference_as_percent_of_the_mean_size": 30.4, "mean_absolute_difference_in_changes_between_members_as_percent_of_their_mean_size": null}, "rev-vdW-DF2 against r²SCAN+rVV10": {"on_each_member's_sign": {"agree": 2, "disagree": 0}, "on_each_pair's_order": {"agree": 0, "disagree": 0, "too_close_to_tell": 1}, "mean_difference": 0.035, "mean_absolute_difference_as_percent_of_the_mean_size": 30.4, "mean_absolute_difference_in_changes_between_members_as_percent_of_their_mean_size": null}, "RPBE against r²SCAN+rVV10": {"on_each_member's_sign": {"agree": 0, "disagree": 1, "too_close_to_tell": 1}, "on_each_pair's_order": {"agree": 0, "disagree": 0, "too_close_to_tell": 1}, "mean_difference": 0.16, "mean_absolute_difference_as_percent_of_the_mean_size": 139.1, "mean_absolute_difference_in_changes_between_members_as_percent_of_their_mean_size": null}}}, {"quantity": "the reaction energy, in eV", "methods_and_checks": ["Plane-wave PAW DFT on slabs in the DFT code, with no zero-point terms. A learned potential proposed the structures, r²SCAN+rVV10 converged them, and any other method is a single point on those. This sort of step missed our check against measurements. Against 3 measured activation energies of hydrides' and HCl's sticking on Si(001) and Ge(001), with zero-point terms added and the lowest of our mechanisms for each, r²SCAN+rVV10 was off by 0.33 eV on average (98% of their mean size), and too low in each. On the same structures the error was 0.26 eV (77%) in HSE06-D3(BJ), 0.21 eV (62%) in rev-vdW-DF2, 0.19 eV (57%) in RPBE. An apparent activation energy of sticking is only a rough measure of the saddle's energy from the gas. RPBE has no dispersion term, so can put a state that dispersion binds, as it does a large adsorbed molecule, far too high. The methods' agreement is therefore also counted without it."], "members": [{"member": "(000-1)-2×2 with metal adatoms, at an adatom and the nearest rest atom (bare In and bare N)", "r²SCAN+rVV10": -2.69, "HSE06-D3(BJ)": -2.98, "rev-vdW-DF2": -2.39, "RPBE": -2.33}, {"member": "(0001)-2×2 with metal adatoms, at an adatom and the nearest rest atom (bare In and bare In)", "note": "Its own record lists a doubt. One of its states has partly filled levels, and so no true spin state.", "r²SCAN+rVV10": -0.71, "HSE06-D3(BJ)": -0.76, "rev-vdW-DF2": -0.5, "RPBE": -0.3}], "agreement": {"margin": 0.03, "all methods but RPBE": {"on_each_member's_sign": {"agree": 2, "disagree": 0}, "on_each_pair's_order": {"agree": 1, "disagree": 0}}, "all methods": {"on_each_member's_sign": {"agree": 2, "disagree": 0}, "on_each_pair's_order": {"agree": 1, "disagree": 0}}, "HSE06-D3(BJ) against r²SCAN+rVV10": {"on_each_member's_sign": {"agree": 2, "disagree": 0}, "on_each_pair's_order": {"agree": 1, "disagree": 0}, "mean_difference": -0.17, "mean_absolute_difference_as_percent_of_the_mean_size": 10.0, "mean_absolute_difference_in_changes_between_members_as_percent_of_their_mean_size": 12.1}, "rev-vdW-DF2 against r²SCAN+rVV10": {"on_each_member's_sign": {"agree": 2, "disagree": 0}, "on_each_pair's_order": {"agree": 1, "disagree": 0}, "mean_difference": 0.255, "mean_absolute_difference_as_percent_of_the_mean_size": 15.0, "mean_absolute_difference_in_changes_between_members_as_percent_of_their_mean_size": 4.5}, "RPBE against r²SCAN+rVV10": {"on_each_member's_sign": {"agree": 2, "disagree": 0}, "on_each_pair's_order": {"agree": 1, "disagree": 0}, "mean_difference": 0.385, "mean_absolute_difference_as_percent_of_the_mean_size": 22.6, "mean_absolute_difference_in_changes_between_members_as_percent_of_their_mean_size": 2.5}}}]}